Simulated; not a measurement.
{"formula": "La6CrGe2S14", "space_group": "P1", "property": "surface energy and band edges", "of": {"face": "(0 1 0)", "terminations": ["S, with S at 0.61 Å and La at 1.12 Å beneath it as cut", "S, with S at 0.65 Å and La at 1.14 Å beneath it as cut"]}, "method": {"name": "r²SCAN on a slab, with HSE06 for the band edges that are marked so", "program": "dft", "known_error": "Magnets with a gap are untested, and on ten faces of other crystals ionisation energies were on average 0.8 eV too low in r²SCAN and 0.4 eV off in HSE06, and up to 1.7 and 1.1 too low."}, "notes": ["The slab was started in the crystal's magnetic order, and no other was tried at the face.", "The moments are sizes, for each element's outermost atoms, however deep those lie. Each is within a sphere whose radius is about 0.4 of its atom's shortest bond, so a change in that bond at the face changes the value by that alone.", "The cut breaks 13.1 La–S (2.95 to 3.12 Å) bonds per nm², for the two new faces together.", "The slab's two sides differ, so its energy and stress are their means, and any pair of numbers is in the order of the terminations.", "The slab's atoms weren't shaken in DFT, so any distortion that orders the orbitals at the face may have been missed. In our tests with a U on six faces whose ions have a choice of orbitals, shaking lowered two surface energies, by 12 and 23%.", "The slab is bare and stoichiometric. A learned potential (PET-OMat) chose its cut and starting positions, from which r²SCAN relaxed it, with its middle held. A reconstruction may have been missed.", "The remaining notes are on the crystal's structure and ground state.", "r²SCAN can choose the wrong magnetic order, or give one to a crystal that really has none."], "caution": "Some of these results are doubtful; see the notes after them.", "values": {"mean_surface_energy_J_per_m2": 0.61, "ionisation_energy_eV": [4.55, 4.48], "electron_affinity_eV": [3.8, 3.73], "ionisation_energy_hse06_eV": [5.38, 5.32], "electron_affinity_hse06_eV": [3.53, 3.46], "mean_tensile_surface_stress_averaged_over_directions_N_per_m": 1.6, "outer_atoms_move_out_from_slab_middle_A": [{"S": -0.03}, {"S": -0.08}], "moment_within_spheres_of_topmost_atoms_μB": [{"Cr": 3.29}, {"Cr": 3.34}], "their_moment_within_spheres_in_the_crystal_μB": [{"Cr": 3.37}, {"Cr": 3.37}]}, "structure": {"cell": {"a": 5.85, "b": 10.272, "c": 10.402, "alpha": 119.22, "beta": 90.44, "gamma": 90.03}, "sites": [["La", "1a", 0, 0, 0], ["La", "1a", 0.0014, 0.4138, 0.512], ["La", "1a", 0.0048, 0.8901, 0.409], ["La", "1a", 0.4951, 0.123, 0.7645], ["La", "1a", 0.4971, 0.6466, 0.8694], ["La", "1a", 0.5004, 0.5331, 0.2759], ["Cr", "1a", 0.7343, 0.7674, 0.6369], ["Ge", "1a", 0.0792, 0.4373, 0.9708], ["Ge", "1a", 0.587, 0.0988, 0.3058], ["S", "1a", 0.2143, 0.1021, 0.3088], ["S", "1a", 0.2259, 0.3582, 0.7474], ["S", "1a", 0.2292, 0.2863, 0.0451], ["S", "1a", 0.2288, 0.6631, 0.1139], ["S", "1a", 0.4853, 0.937, 0.8973], ["S", "1a", 0.5051, 0.8471, 0.4843], ["S", "1a", 0.5072, 0.5332, 0.5561], ["S", "1a", 0.707, 0.4335, 0.968], ["S", "1a", 0.7331, 0.8731, 0.1637], ["S", "1a", 0.7343, 0.2473, 0.2279], ["S", "1a", 0.7352, 0.1791, 0.5296], ["S", "1a", 0.963, 0.0017, 0.7235], ["S", "1a", 0.9635, 0.6853, 0.7889], ["S", "1a", 0.9833, 0.6, 0.3789]], "relaxed_in": "r²SCAN", "starting_structure": "a calculated one from the Materials Project", "slab": {"atoms": 138, "thickness_A": 26.9, "surface_cell": {"a": 10.4, "b": 11.7, "gamma": 89.6}}}, "ground_state": {"method": "r²SCAN", "program": "dft", "energy_above_hull_meV_per_atom": 0, "magnetic_order": "antiferromagnetic"}, "notes_on_the_results": {"notes": ["The surface energy isn't converged with thickness, or else the two slabs' spins or orbitals are in different states: a thinner slab gives 0.67 J/m².", "The surface stress isn't converged with thickness: a thinner slab gives 1.2 N/m.", "Another cut of this face, which the learned potential puts about as low or lower, wasn't calculated to the end or failed a check.", "The remaining notes are on the crystal's structure and ground state.", "The crystal's relaxation began in space group P3 with 23 atoms in the primitive cell, and didn't keep that symmetry.", "Without a U, the gap in r²SCAN of a compound with moments on an open d shell can be several times too narrow."]}, "run_times": {"this_property": ["The learned potential PET-OMat, first guess at the structure, which DFT may not use (46 atoms): 9 s on 4 vCPUs (Intel Xeon).", "The learned potential PET-OMat, screening and relaxations of candidate slabs, 4 runs: from 91 s (at most 96 atoms, 1 face) to 5.4 min (at most 200 atoms, 6 faces) on 16 vCPUs (AMD EPYC), summing to 14 min.", "r²SCAN single point, 19 runs (spin-polarised): from 44 s (46 atoms, 3×3×3 k-mesh) to 16 min (138 atoms, 9 k-points, cell with vacuum) on 16 vCPUs (AMD EPYC), summing to 83 min.", "r²SCAN single point, 10 runs (spin-polarised): from 2.8 min (46 atoms, 6×6×6 k-mesh) to 33 min (184 atoms, 24 k-points, cell with vacuum) on 32 vCPUs, summing to 2.6 h.", "r²SCAN relaxation in a fixed cell, 5 runs (spin-polarised, cell with vacuum): from 2.0 min (46 atoms, 9 k-points, 6 steps) to 8.5 min (92 atoms, 9 k-points, 7 steps) on 16 vCPUs (AMD EPYC), summing to 28 min.", "r²SCAN relaxation in a fixed cell, 4 runs (spin-polarised, cell with vacuum): from 4.8 min (138 atoms, 6 k-points, 9 steps) to 31 min (184 atoms, 12 k-points, 8 steps) on 32 vCPUs, summing to 59 min.", "r²SCAN single point with band energies, 5 runs (spin-polarised): from 22 s (46 atoms, 8 k-points, bands at 1 k-point) to 17 min (138 atoms, 9 k-points, bands at 14 k-points, cell with vacuum) on 16 vCPUs (AMD EPYC), summing to 44 min.", "r²SCAN single point with band energies (184 atoms, 24 k-points, bands at 14 k-points, spin-polarised, cell with vacuum): 41 min on 32 vCPUs (Intel Xeon).", "HSE06 single point with band energies (46 atoms, 8 k-points, bands at 3 k-points, spin-polarised): 3.2 min on 32 vCPUs (AMD EPYC).", "HSE06 single point, 3 runs (92 atoms, 4 k-points, spin-polarised, cell with vacuum): 14 to 36 min each on 16 vCPUs (AMD EPYC), summing to 68 min.", "Together these used 202 vCPU-hours.", "These runs were for 6 cuts of its faces together."]}}